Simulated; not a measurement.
{"formula": "BaPtO3", "space_group": "C2/m", "property": "spin–orbit splittings at the band edges", "method": {"name": "r²SCAN with spin–orbit coupling", "program": "dft", "known_error": "In our tests on 11 semiconductors with no atom heavier than tellurium, r²SCAN's split-off energies were typically 5% under the measured ones (in Carrier and Wei, arXiv:cond-mat/0403409), while its gaps are usually too narrow, and its spin splittings have had only one test against measurement (Sakano et al., arXiv:1205.3005)."}, "notes": ["The bands, and so the gap, were made self-consistent with spin–orbit coupling, with no atom moved.", "The crystal has an inversion, which with time reversal keeps every level twofold, so no band's spins are split.", "Coordinates of k are in the reciprocal axes of the conventional cell.", "The remaining notes are on the crystal's structure and ground state.", "In our tests on compounds of Rh, Ir, Pd, Pt or Au with oxygen or a halogen, the gap in r²SCAN was typically 30 to 50% narrower than HSE06's, which may itself be too wide.", "With spin–orbit coupling a gap in r²SCAN is usually too narrow, so it needn't be nearer the real one than the gap without."], "caution": "The crystal's structure or ground state is in some doubt; see the notes after the results.", "structure": {"cell": {"a": 10.056, "b": 5.668, "c": 5.547, "beta": 103.01}, "sites": [["Ba", "4i", 0.3301, 0, 0.2693], ["Pt", "2a", 0, 0, 0], ["Pt", "2c", 0, 0, 0.5], ["O", "4i", 0.1521, 0, 0.8133], ["O", "8j", 0.0766, 0.227, 0.2836]], "relaxed_in": "r²SCAN", "starting_structure": "a calculated one from the Open Quantum Materials Database"}, "values": {"r²SCAN_gap_without_the_coupling_eV": 2.22, "r²SCAN_gap_with_the_coupling_eV": 2.08, "valence_top_at": "zone-boundary point k = (0.5, 0.5, 0)", "conduction_bottom_at": "near k = (1, 0.33, −0.5)", "valence_spin_splitting_meV": 0, "valence_spin_splitting_coefficient_α_eV_Å": 0, "conduction_spin_splitting_meV": 0, "conduction_spin_splitting_coefficient_α_eV_Å": 0}, "ground_state": {"method": "r²SCAN", "program": "dft", "energy_above_hull_meV_per_atom": 24, "magnetic_order": "none"}, "notes_on_the_results": {"notes": ["Without the coupling, neither edge is a threefold level that lies clear of the other bands, so no split-off energy is given.", "The remaining notes are on the crystal's structure and ground state.", "The crystal lies 24 meV per atom above another structure of this formula, one built by analogy with a form of BaMnO₃, in space group P6_3cm."]}, "run_times": {"this_property": ["r²SCAN+SOC single point with band energies (10 atoms, 72 k-points, with a search for the band edges over many further k-points): 14 s on 16 vCPUs (AMD EPYC)."]}}